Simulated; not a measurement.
{"formula": "MgPdZn", "space_group": "Imma", "property": "optical response and colour of a metal", "method": {"name": "r²SCAN", "program": "dft", "known_error": "In our tests on 21 metals, its reflectance near 633 nm missed the measured one by 4 percentage points in the median, but by 19 to 28 in copper, TiN and AuAl₂, and in an earlier test by 38 in VN."}, "notes": ["The spectrum is that of independent particles, without local fields or spin–orbit coupling. The free electrons' damping isn't calculated, but taken as 0.1 eV. The transitions between bands are smeared by 0.1 eV, and their lifetimes, which would smooth peaks and dips, are left out.", "A reflectance is a flat surface's at normal incidence, and the colour is that of its mirror reflection in daylight. They and ε are means over polarisations. The film is free-standing and has that mean ε, and the sunlight is AM1.5G. The sphere is far smaller than the wavelength, and a value for a range is a mean over photon energy.", "The lowest plasmon is taken as the first energy at which ε₁ rises through zero with an ε₂ under 2, or under 5 if that zero is sharp. The strongest peak of energy loss can lie far higher. Over 8 eV ε₁ often grazes zero, so the plasmon can be many eV wide, and another zero could have counted. Its energy hasn't been tested against measurement."], "values": {"unscreened_plasma_energy_of_free_electrons_eV": 6.06, "least_unscreened_plasma_energy_over_polarisations_eV": 4.15, "polarisation_of_plasmon_and_onset": "along c", "lowest_plasmon_eV": 11.65, "interband_onset_eV": null, "reflectance_percent": {"450 nm": 57, "550 nm": 68, "633 nm": 69, "650 nm": 69}, "permittivity_at_633_nm": {"ε1": -8.3, "ε2": 12}, "interband_ε2": {"0.5 eV": 81, "0.75 eV": 46, "1 eV": 29, "1.25 eV": 22, "1.5 eV": 14, "2 eV": 11, "3 eV": 7.7, "5 eV": 4.6}, "plasmonic_quality_−ε1/ε2_at_633_nm": 0.71, "colour_CIELAB": {"L*": 86, "a*": -2, "b*": 9, "C*": 10}, "sunlight_absorbed_by_an_opaque_piece_percent": 30, "daylight_through_a_10_nm_film_percent": 33, "width_of_hyperbolic_range_eV": 0.0, "absorption_of_a_small_sphere_in_water_um2_per_um3": {"400 to 700 nm": 23, "700 to 1350 nm": 4.1}, "mean_interband_ε2_from_800_to_2500_nm": 35}, "structure": {"cell": {"a": 4.97, "b": 5.517, "c": 7.051}, "sites": [["Mg", "4e", 0, 0.25, 0.6312], ["Pd", "4a", 0, 0, 0], ["Zn", "4c", 0.25, 0.25, 0.25]], "relaxed_in": "r²SCAN", "starting_structure": "a calculated one from the Alexandria database"}, "ground_state": {"method": "r²SCAN", "program": "dft", "energy_above_hull_meV_per_atom": 11, "magnetic_order": "none"}, "notes_on_the_results": {"notes": ["The free electrons' plasma energy is 6.06 eV (6.3 along a, 4.1 along b and 7.3 along c). The plasmon is given for light polarised along c, where the crystal conducts best. With the transitions between bands, the lowest plasmon lies at 11.65 eV, where that polarisation's ε₁ rises through zero and ε₂, with the free electrons' part, is 1.3.", "For light polarised along c, the ε₂ of the transitions between bands is already over 1 at 0.3 eV, the lowest energy that is looked at, so no onset is given. A clear window, in which it stays under 1 just above the plasmon, is looked for only where the plasmon lies under 5 eV.", "At 633 nm, by axis, ε is −15 + 12i along a, 7.3 + 18i along b and −18 + 5.6i along c. Depending on the polarisation, it reflects 74% along a, 47% along b and 87% along c, a contrast of 41 points by the unrounded values.", "The absorption of a small sphere of it in water has no strong, clear peak between 0.5 and 5 eV, but rises to 118 μm² per μm³ by 5 eV. The sphere's plasmon needs ε₁ near −3.5 and a small ε₂.", "From 1.54 eV to 2.25 eV, ε₁ is negative for one polarisation and positive for another, and that is the widest of several such stretches. But to count as hyperbolic it has to be larger in size than ε₂ in both, and no such range is 0.05 eV wide. Within that stretch it comes nearest at 1.88 eV, where ε is −16 + 13i along a, 6.9 + 15i along b and −20 + 5.9i along c."]}, "run_times": {"this_property": ["r²SCAN single point with independent-particle optics (6 atoms, 576 k-points, 288-point k-mesh for the optics, 82 bands, k·p interpolation between the k-points): 71 s on 4 vCPUs (Intel Xeon)."]}}